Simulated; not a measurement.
{"formula": "MnSnO4", "space_group": "I-4m2", "property": "band gap", "method": {"name": "HSE06, without phonons or spin–orbit coupling", "program": "dft", "known_error": "In our tests on 44 magnetic insulators of 3d metals, HSE06 missed the measured gap, mostly an edge of absorption, by 0.7 eV on average, and was usually too wide."}, "notes": ["The least direct gap is taken within one spin.", "HSE06's band edges were sought on its k-mesh, at points where the ground state's bands lie at or near their edges, and where its own levels pointed to a narrower gap. So a place that symmetry doesn't fix is usually taken from those bands, and is only rough.", "HSE06 can hold up moments and open a false gap in a compound that is really a metal, as many with one d electron or a mixed valence are.", "HSE06 with spin–orbit coupling isn't set up here for magnets.", "Spin–orbit coupling, which is left out, may change this gap.", "Coordinates of k are in the reciprocal axes of the conventional cell.", "The remaining notes are on the crystal's structure and ground state.", "r²SCAN+U can choose the wrong magnetic order, or give one to a crystal that really has none."], "caution": "The crystal's structure or ground state is in some doubt; see the notes after the results.", "structure": {"cell": {"a": 3.843, "c": 9.793}, "sites": [["Mn", "2a", 0, 0, 0], ["Sn", "2c", 0, 0.5, 0.25], ["O", "4e", 0, 0, 0.1922], ["O", "4f", 0, 0.5, 0.0362]], "relaxed_in": "r²SCAN+U (U = 1.7 eV on Mn)", "starting_structure": "a calculated one from the Alexandria database"}, "values": {"band_gap_eV": 0.9, "gap_type": "between opposite spins", "valence_top_at": "zone-boundary point k = (0.5, 0.5, 0)", "conduction_bottom_at": "zone-boundary point k = (0, 0, 1)", "least_direct_gap_eV": 1.14, "least_direct_gap_at": "near k = (0, 0, 0.63)", "band_gap_with_spin_orbit_eV": null, "sizes_of_the_largest_moments_within_atomic_spheres_μB": {"Mn": 2.69}}, "ground_state": {"method": "r²SCAN+U", "program": "dft", "energy_above_hull_meV_per_atom": 147, "band_gap_eV": 0.0, "band_gap_with_spin_orbit_eV": 0.0, "magnetic_order": "ferromagnetic", "kind_of_order_is_decided_in_this_method": false}, "notes_on_the_results": {"notes": ["The valence top is in the minority spin, and the conduction bottom in the other.", "The structure was relaxed as a metal's, since r²SCAN+U leaves it no gap.", "The remaining notes are on the crystal's structure and ground state.", "The crystal lies 147 meV per atom above another structure of this formula, one from our own calculations in space group Pbcn.", "The magnetic order is undecided, since the lowest states are too close to rank with confidence.", "The crystal comes out as a metal with its U, which suits insulators: a U favours moments, and an order of charges or orbitals that would open a gap can be missed."]}, "run_times": {"this_property": ["HSE06 single point with band energies, 5 runs (6 atoms, 243 k-points, spin-polarised): from 30 s (bands at 4 k-points) to 49 s (bands at 7 k-points) on 16 vCPUs, summing to 3.0 min.", "PBEsol+U single point, 6 runs (6 atoms, 32 k-points, spin-polarised): 5 to 6 s each on 4 vCPUs (AMD EPYC), summing to 34 s.", "PBEsol+U search for the lowest filling of the orbitals (6 atoms, 32 k-points, spin-polarised, light settings): 4 s on 4 vCPUs (AMD EPYC).", "Together these used 51 vCPU-minutes."]}}